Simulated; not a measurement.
{"formula": "K2Ag4S3", "space_group": "C2/m", "property": "point defect", "of": {"defect": "Ag on K's site", "site": ["K", "4i", 0.3134, 0, 0.1587]}, "method": {"name": "r²SCAN supercell at one k-point, searched from several starting structures in PBEsol, corrected for its size, and set against HSE06's band edges", "program": "VASP 6.6.1, with our DFT code for the band edges and the permittivity, and pydefect 0.10.1 for the correction"}, "notes": ["An electron that might trap itself beside it wasn't sought. Only the nearest neighbours are listed, so longer bonds may be left out.", "The remaining notes are on the crystal's structure and ground state.", "r²SCAN puts Cu's and Ag's filled d levels too high, so such a compound's gap is typically 0.6 to 1.1 eV too narrow, and can close."], "caution": "Some of these results are doubtful; see the notes after them.", "structure": {"cell": {"a": 17.573, "b": 4.265, "c": 11.586, "beta": 108.25}, "sites": [["K", "4i", 0.1679, 0, 0.3404], ["K", "4i", 0.3134, 0, 0.1587], ["Ag", "4i", 0.092, 0, 0.0111], ["Ag", "4i", 0.0888, 0, 0.5848], ["Ag", "4i", 0.4777, 0, 0.8677], ["Ag", "4i", 0.4868, 0, 0.6223], ["S", "4i", 0.0332, 0, 0.7753], ["S", "4i", 0.3378, 0, 0.886], ["S", "4i", 0.354, 0, 0.4595]], "relaxed_in": "r²SCAN", "starting_structure": "a measured one from the Crystallography Open Database"}, "values": {"host_band_gap_eV": 0.88, "stable_charges": [0], "transition_levels": [], "formation_energy_with_fermi_level_at_valence_band_top_eV": {"0": 1.06}, "formation_energy_with_fermi_level_in_mid_gap_eV": 1.06, "growth_for_these_energies": {"favours_the_defect": "most", "chemical_potentials_from_elements_at_0_K_eV": {"Ag": 0.0, "K": -1.83}, "in_equilibrium_with": ["solid KAg₅S₃ from the Materials Project"]}, "opposite_growth": {"chemical_potentials_from_elements_at_0_K_eV": {"Ag": 0.0, "K": -1.8}, "in_equilibrium_with": ["solid KAgS (structure by analogy)"], "adds_to_formation_energy_eV": 0.03}}, "ground_state": {"method": "r²SCAN", "program": "our DFT code", "energy_above_hull_meV_per_atom": 0, "magnetic_order": "none"}, "notes_on_the_results": {"notes": ["Charges from +2 to −2 were calculated, in a supercell of 54 atoms whose images lie 10.9 Å apart. There, at one mean-value k-point, away from Γ, VASP relaxed 16 defect structures with PBEsol, and then, with r²SCAN, the best at each charge that the defect held. A relaxation stops, often at its first step in the second functional, once it is predicted to gain under 4 meV more in the first or 8 meV in the second, and that gain is counted. One that runs out of steps may have up to 50 meV left. The size correction (after Kumagai and Oba) uses a static permittivity of 8 to 22 by axis, from our DFT code's perturbation theory with r²SCAN. That functional gives this crystal a direct gap of only 0.38 eV, so the permittivity is a rough one, from a coarse k-mesh that avoids the points of high symmetry. Of two sites it is on the one that is lowest at a charge of 0, by 0.07 eV in PBEsol. Its other charges were started only there, and on another site its levels may differ.", "Aligned by the mean electrostatic potential, HSE06's valence-band top lies 0.42 eV below r²SCAN's, and its conduction-band bottom 0.09 eV above r²SCAN's, whose gap is 0.37 eV with the supercell's settings. Unless it is said below, a deep level stays put while those edges move, so its depth changes by that edge's shift.", "The defect is neutral at every Fermi level, with no level in the gap.", "At a charge of 0, it has 4 S at 2.49 to 3.18 Å and 4 Ag at 2.96 to 3.56 Å, where K had 6 S at 3.33 Å, 7 Ag at 3.62 to 3.78 Å and 1 K at 3.79 Å (of which 1 K is now 4.51 Å away, 3 Ag are now 3.96 to 4.15 Å away and 2 S are now 3.90 Å away), and lies 0.9 Å off the site, and one S atom has moved 1.5 Å towards the defect's site.", "At a charge of 0 at least one starting structure didn't settle, or rearranged the whole cell, and is left out. Where Ag has a partly filled d or f shell, its levels are less sure, since r²SCAN misplaces such a shell."], "on_the_method": {"known_error": "This sort of defect wasn't checked systematically, but donors' levels deeper than 0.1 eV were 0.4 eV from measured ones on average, and anion vacancies' 0.6 eV; formation energies were 0.5 eV off for Schottky and Frenkel pairs, nearly all in halides, and a like calculation of neutral oxygen vacancies was 0.8 eV off."}}, "run_times": {"this_property": ["Our DFT code, r²SCAN single point (18 atoms, 36 k-points): 22 s on 4 vCPUs (Intel Xeon).", "Our DFT code, HSE06 single point, 2 runs (18 atoms, 60 k-points): 3.1 to 3.4 min each on 32 vCPUs (Intel Xeon).", "Our DFT code, r²SCAN single point with band energies (18 atoms, 60 k-points, bands at 4 k-points): 51 s on 4 vCPUs (Intel Xeon).", "Our DFT code, r²SCAN DFPT permittivity and Born charges with their ground state (18 atoms, 25 k-points): 9.2 min on 16 vCPUs (Intel Xeon).", "Our DFT code, r²SCAN DFPT Γ-point phonons with their ground state (18 atoms, 25 k-points): 14 min on 16 vCPUs (AMD EPYC).", "pydefect, finite-size charge corrections, 12 runs: 2 to 4 s each on 4 vCPUs, summing to 30 s.", "Its runs, timed or not, include those on the perfect crystal, and any on an element, but not those behind its hull of competing phases."]}}